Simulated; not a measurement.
{"formula": "Y3Fe8Ni", "space_group": "R-3m", "property": "orbital make-up of the electronic states", "method": {"name": "r²SCAN, with Löwdin's projections of the states", "program": "our DFT code", "known_error": "In our tests on 61 crystals, our DFT code and VASP agreed within 0.05 eV on a centre and 1 point on a share nine times in ten, but another choice of orbitals often changes a share by 10 to 60% of itself, and typically moves a centre by 0.1 eV, or by 0.3 for an early metal's d and 0.7 for a metal's p."}, "notes": ["Our DFT code projects the states on free atoms' orbitals, made orthogonal by Löwdin's method, and our own script averages over energy, so counts and shares are approximate.", "A shell's centre is the mean energy of the middle 80% of its filled states, over all its element's atoms, and its marks are the means around their 10% and 90% points. Its count includes its share of the bonds, so a formally empty shell has one too.", "Energies are from the Fermi level, and states are counted down to −12 eV, or −17 for Y 4d. A shell may have gaps between its marks, so its centre is a mean and needn't be a level. Weight in a distant band can pull a mark far out, and the centre too.", "Densities of states are of both spins, and are converged to about 5%, except beside narrow peaks and in dips. Those at the Fermi level are averaged over about 0.1 eV, so beside a steep edge they take in its tail.", "The rest of the states lies in shells that aren't named, such as most elements' outer s, or in no orbital, as between the atoms. Most metals' empty p shells aren't projected on, so their neighbours' counts and shares take in part of that weight.", "The d shell of Y is wide enough to take in part of the neighbours' states, so its weight in the filled states and at the Fermi level can be too high.", "The remaining notes are on the crystal's structure and ground state.", "r²SCAN puts the magnetic metals Cr, Fe and Co too low in energy beside many of their compounds, so one that has been made can seem unstable, most of all where that element is among its competing phases.", "r²SCAN can give a metal moments that are too large, or that the real one lacks, and can choose the wrong order."], "structure": {"cell": {"a": 5.136, "c": 24.579}, "sites": [["Y", "3a", 0, 0, 0], ["Y", "6c", 0, 0, 0.1419], ["Fe", "6c", 0, 0, 0.3328], ["Fe", "18h", 0.1665, 0.8335, 0.2523], ["Ni", "3b", 0, 0, 0.5]], "relaxed_in": "r²SCAN", "starting_structure": "a calculated one from the Open Quantum Materials Database"}, "values": {"filled_shells": {"Y 4d": {"electrons_per_atom": 2.4, "centre_eV": -2.15, "lower_mark_eV": -4.4, "upper_mark_eV": -0.4}, "Fe 3d": {"electrons_per_atom": 6.7, "centre_eV": -2.47, "lower_mark_eV": -4.1, "upper_mark_eV": -0.8}, "Ni 3d": {"electrons_per_atom": 8.8, "centre_eV": -2.35, "lower_mark_eV": -3.5, "upper_mark_eV": -1.4}}, "states_at_the_fermi_level_per_eV_per_atom": 0.54, "mean_states_per_eV_per_atom_in_ranges_from_the_fermi_level": {"−1.5 to 0 eV": 1.16, "−0.3 to 0 eV": 0.58, "0 to 0.3 eV": 0.55, "0 to 1.5 eV": 0.87}, "shares_at_the_fermi_level_percent": {"Fe 3d": 55, "Y 4d": 19, "Ni 3d": 3, "the rest": 23}, "states_at_the_fermi_level_per_eV_per_atom_of_its_element": {"Y 4d": 0.41, "Fe 3d": 0.45, "Ni 3d": 0.2}}, "ground_state": {"method": "r²SCAN", "program": "our DFT code", "energy_above_hull_meV_per_atom": 28, "magnetic_order": "ferromagnetic"}, "notes_on_the_results": {"notes": ["Within 1.5 eV of the Fermi level the density of states, per eV and atom and averaged over about 0.1 eV, is highest (1.71) at −1.10 eV. Within 1.5 eV of the Fermi level it is lowest (0.54) at the Fermi level."]}, "run_times": {"this_property": ["Our DFT code, r²SCAN single point with density of states (12 atoms, 8×8×8 k-mesh, 15×15×15 k-mesh for the density of states, spin-polarised): 57 s on 16 vCPUs (AMD EPYC)."]}}